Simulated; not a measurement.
{"formula": "AuInBi", "space_group": "C2/m", "property": "relaxed structure and formation energy", "method": {"name": "r²SCAN+rVV10", "program": "dft", "known_error": "On layered crystals in our tests, it missed measured formation enthalpies by 0.08 eV per atom and volumes by 1.9% on average. Its competing phases and elements may have used one too. Put on one zero, their energies agreed within 0.13 meV per atom in nine of ten, but about one magnetic run in fifty ended in another state."}, "notes": ["The values with spin–orbit coupling rest on a further run, with no atom moved. All the others leave it out.", "The hull is built from a list of measured and predicted phases of these elements, in the same method. Most of those were relaxed by a learned potential and then loosely by DFT, which in a few left the potential's cell as it was.", "In our tests the cohesive energies of 22 transition metals missed by 0.4 eV per atom on average, and a compound carries its elements' errors in proportion.", "Without spin–orbit coupling, which lowers free atoms of Tl, Pb, Bi and Po, the cohesive energy is too high.", "The states at the Fermi level are averaged over about 0.1 eV.", "The formation energy is relative to fcc Au, fcc In and rhombohedral Bi.", "Our list of phases has no other structure of this formula, so none was compared."], "structure": {"cell": {"a": 7.869, "b": 4.564, "c": 9.046, "beta": 107.31}, "sites": [["Au", "4i", 0.0955, 0, 0.2878], ["In", "4i", 0.2056, 0, 0.6154], ["Bi", "4i", 0.3766, 0, 0.135]], "relaxed_in": "r²SCAN+rVV10", "before_relaxation": {"source": "a calculated one from the Alexandria database", "space_group": "C2/m", "cell": {"a": 8.147, "b": 4.606, "c": 8.976, "beta": 105.48}, "sites": [["Au", "4i", 0.0925, 0, 0.2842], ["In", "4i", 0.2084, 0, 0.6183], ["Bi", "4i", 0.3838, 0, 0.129]]}}, "values": {"formation_energy_eV_per_atom": -0.139, "energy_above_hull_meV_per_atom": 38, "cohesive_energy_eV_per_atom": 3.14, "band_gap_eV": 0.0, "states_at_fermi_level_per_eV_per_atom": 0.34, "unenhanced_sommerfeld_coefficient_mJ_per_K2_per_mol_of_atoms": 0.79, "density_g_per_cm3": 11.15, "volume_Å3_per_atom": 25.85, "magnetic_order": "none", "formation_energy_with_spin_orbit_eV_per_atom": -0.14, "band_gap_with_spin_orbit_eV": 0.0, "states_at_fermi_level_with_spin_orbit_per_eV_per_atom": 0.38, "dimensions_of_bonding": 2, "is_polar": false, "nearest_neighbours_Å": {"Au–In": 2.76, "Au–Bi": 2.94}, "neighbours": {"Au": "4 In (3 at 2.76 and 1 at 2.83 Å) and 3 Bi at 2.94 Å", "In": "4 Au (3 at 2.76 and 1 at 2.83 Å), 3 In (1 at 3.29 and 2 at 3.31 Å) and 3 Bi (1 at 3.39 and 2 at 3.40 Å)", "Bi": "3 Au at 2.94 Å, 3 In (1 at 3.39 and 2 at 3.40 Å) and 3 Bi (2 at 3.50 and 1 at 3.54 Å)"}, "lowest_mixture_of_other_formulas": [{"formula": "AuIn", "space_group": "Cmcm", "share_of_atoms": 0.667, "formation_energy_eV_per_atom": -0.265, "structure_is_from": "OQMD"}, {"formula": "Bi", "share_of_atoms": 0.333}], "energy_above_that_mixture_meV_per_atom": 38}, "notes_on_the_results": {"notes": ["DFT reaches this structure both by itself and after a learned potential has taken the relaxation's first steps. No distortion of lower symmetry was looked for, except any that an order of spins or orbitals brings, so the crystal may be unstable against one.", "The crystal's structure is within 0.1 Å of space group R-3m.", "The strongest bonds, judged by their lengths, form layers, and the shortest contact between those is Bi–Bi at 3.50 Å.", "The relaxed crystal is itself among the listed phases, one from Alexandria.", "No lower state came from starting with parallel spins."]}, "run_times": {"relaxation_and_ground_state": ["The learned potential PET-MAD, first guess at the structure, which DFT may not use (6 atoms): 12 s on 4 vCPUs (AMD EPYC).", "r²SCAN+rVV10 single point, 4 runs (6 atoms): from 6 s (240 k-points, light settings) to 20 s (64 k-points, spin-polarised) on 4 vCPUs, summing to 43 s.", "r²SCAN+rVV10 single point (6 atoms, 240 k-points, spin-polarised, light settings): 6 s on 16 vCPUs (AMD EPYC).", "r²SCAN+rVV10 relaxation, 4 runs (6 atoms): from 10 s (100 k-points, 3 steps) to 74 s (288 k-points, 8 steps) on 4 vCPUs, summing to 2.9 min.", "r²SCAN+rVV10 relaxation (6 atoms, 100 k-points, 5 steps): 12 s on 16 vCPUs (AMD EPYC).", "r²SCAN+rVV10 single point with band energies (6 atoms, 288 k-points, bands at 458 k-points): 36 s on 4 vCPUs (Intel Xeon Platinum 8488C).", "r²SCAN+rVV10 single point with density of states (6 atoms, 144 k-points, 1,152-point k-mesh for the density of states): 10 s on 4 vCPUs (Intel Xeon 6975P-C).", "r²SCAN+rVV10+SOC single point with density of states (6 atoms, 144 k-points, 1,152-point k-mesh for the density of states): 27 s on 16 vCPUs (AMD EPYC).", "Together these used 30 vCPU-minutes."]}}